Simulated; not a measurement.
{"step": "Rh(acac)(cod)* → Rh(acac)* + cod*", "covered_by": "CO*, 9 in the cell, or 5.7 a nm²", "abbreviations": {"acac": "acetylacetonate, C5H7O2", "cod": "1,5-cyclooctadiene, C8H12"}, "face": "Rh(111)", "about": "Part of a network of reactions for the thermal atomic layer deposition of Rh on itself. The slab was cut from the crystal at rev-vdW-DF2's lattice (a = 3.811 Å), and is 6.6 Å thick, with its lowest 50% of atoms held. In rev-vdW-DF2's tests of this slab with Cl, CO and an adatom, a finer k-mesh than the energies' moved an energy of adsorption by up to 0.01 eV (0.6%), a wider cell (where the site was the same) by 0.04 eV (2.1%), and more held layers by 0.06 eV (3.0%), where the percentages are of those energies' mean size. The clean slab has no moment in rev-vdW-DF2, but r²SCAN+rVV10 has a magnetic state that is 3 meV an atom lower, which isn't used.", "method": "Plane-wave PAW DFT in our DFT code. rev-vdW-DF2 made the structures and vibrations, from starts that learned potentials proposed, and r²SCAN+rVV10, optB88-vdW and RPBE are single points on those structures. optB88-vdW is close kin to rev-vdW-DF2, so their agreement shows little. RPBE has no dispersion, so it binds large fragments too weakly, to the slab and to each other. A star marks what is adsorbed. Energies are electronic, with no zero-point energy unless they say so. PET-MAD ran with D3 dispersion. The slab is Rh100, with its lowest 50 atoms held, in a cell of 1.57 nm² by 25 Å, with a dipole correction. Its k-mesh is 2×2 shifted for structures and 3×3 for energies, which are extrapolated from a Gaussian smearing of 0.2 eV. Each energy had a search for lower electronic states. rev-vdW-DF2's also tested for a magnet, and the other methods have spin only where it found one. In a bond or a structure the slab's atoms are marked (s) and the layer's (l), and z is from the slab's highest atom under the layer alone. Atoms count as bonded within 1.22 times the sum of their covalent radii plus 0.1 Å, and hollows of different stacking aren't told apart. Wavenumbers are with the slab held still, so by the reduced mass the stretch of a bond to one of its atoms is too low, by up to about half where that atom is much the lighter. The layer is held still too, so the stretch of a heavy atom's bond to one of its light atoms can be several times too low. The layer's copies are spectators, and whatever the equation names is added to them. Every structure has that same count, which stay whole on the slab but are arranged anew, and its energy is taken against the layer alone, as its own search arranged it, which needn't be the lowest way. What is added can squeeze the spectators into the rest of a small cell, which can cost more than on a wide face at this coverage. Only a metal atom that is added, bare or in a complex, may bond to spectators, and not if one of its ligands is their like. Any other bond to one counts as another species, and so as another step. Whether such a layer would form, or last at a process's temperature, isn't tested here. Each reactant and product is at its lowest found, in a cell of its own with the whole layer. But Rh(acac)(cod)* was sought by landing the free molecule, so a lower form may lie behind a barrier. A path may pass through such a form, and the values still count from the given one.", "the_layer_alone_in_rev-vdW-DF2": {"copies_by_their_bonds": {"C to 3 Rh": 9}}, "search": "The learned potential PET-MAD began 32 scans, and refined the lowest. DFT tried 2 of its lowest paths, and a lower one may exist. Moves between sites, of the spectators too, are taken to be faster than the step.", "known_errors": ["Against 15 barriers of small molecules on Ru, Rh, Ir and NiAl, derived from measurements (three are those of functionals that match molecular beams, one of them RPBE), the mean absolute error was 0.41 eV (46% of the mean size) in rev-vdW-DF2, 0.50 (55%) in r²SCAN+rVV10, 0.35 (39%) in optB88-vdW and 0.16 (18%) in RPBE. On average rev-vdW-DF2 put the 7 from the gas 0.56 eV (77%) too low, the 5 splittings on the surface 0.29 eV (31%) too low and the 3 recombinations 0.28 eV (22%) too high. In rev-vdW-DF2, 29 differences between them of over 0.2 eV (0.87 on average) were 58% off, and 86% had the right sign. So rev-vdW-DF2 missed our pass mark (0.2 eV and 25%, with differences under 50% off and 85% right in sign). RPBE met it. Trends between faces are barely tested. No measured case had a halogen, a precursor or a large ligand, or was on Mo or a silicide.", "In all 26 whole reactions that were checked against tabulated enthalpies (of metal halides, carbonyls and RuO₄), all four methods put the way from the gaseous precursor to the film too far uphill, by a mean 1.6 to 1.9 eV a molecule (47% to 57% of the mean size). Their spread doesn't show this error, and how it's shared among the steps is unknown.", "That check is of clean faces. Among spectators only two values were checked, water's binding among O on Ru and CO's barrier to burning among O on Rh (with 0.44 of a layer, against the measured 0.5), and the mean absolute error was 0.18 eV (20% of the mean size) in rev-vdW-DF2, 0.33 (37%) in r²SCAN+rVV10, 0.18 (21%) in optB88-vdW and 0.27 (30%) in RPBE. These are too few for a pass.", "A lower arrangement may exist. A fragment that is no step's reactant has seldom had such a start.", "Of 161 random states and tops on covered faces, a search twice as long from another seed found one lower by over 0.1 eV for 29 (18%), by 1.12 eV at most, and only a higher one for 25. It found one for 1 of the 2 that had none.", "In 14 random cases with no spin in the narrower cells, VASP's r²SCAN+rVV10 gave the saddles' heights over their two ends within 0.008 eV of this program's on average (1.0% of their mean size), and 0.04 eV at worst."], "outcome": "On the lowest proposed path DFT couldn't converge this step's saddle, so the barrier is only an estimate, which may be too high or too low. The top is no stationary point: DFT relaxed it with its reacting coordinates held where PET-MAD's path was highest, and with springs on any other bond within the adsorbate that was about to part. Its distances from the slab were held too, as a first relaxation slid away from that point or was otherwise unsound. ", "entrance": "PET-MAD pressed the molecule through the layer onto the slab and lifted it off in several ways, and DFT relaxed only the highest point of the lowest one or two, with the height of its centre held and springs that keep its bonds from stretching far, which can raise it. A point whose layer then moved by over 0.8 Å is passed over, so the easiest way in may be lower. It lay 4.5 Å from the slab, and at -0.73 eV against the free molecule in rev-vdW-DF2. So no clear barrier over the gas was seen, but the potential may hide one further in.", "in_rev-vdW-DF2": {"apart": {"Rh(acac)(cod)*": "Rh to 2 Rh; C to 1 Rh (×3); O to 1 Rh (×2)"}, "at_the_top": {"bonds_to_the_slab_Å": {"Rh1–Rh(s)": [2.41, 2.41, 2.62], "C8–Rh(s)": [2.12], "C10–Rh(s)": [2.25], "O15–Rh(s)": [2.05], "C26–Rh(s)": [2.11], "C28–Rh(s)": [2.2]}, "own_bonds_Å": {"C2–C6": 1.5, "Rh1–O7": 2.04, "C6–O7": 1.26, "C6–C8": 1.47, "C8–C10": 1.49, "C10–C11": 1.51, "C10–O15": 1.33, "C16–C18": 1.34, "C18–C20": 1.5, "C20–C23": 1.53, "C23–C26": 1.52, "C26–C28": 1.47, "C28–C30": 1.5, "C16–C33": 1.5, "C30–C33": 1.56}, "bader_charge_e": 0.13, "bader_charges_e": {"Rh1": 0.39, "C2": 0.0, "C6": 0.81, "O7": -1.09, "C8": -0.11, "C10": 0.57, "C11": 0.02, "O15": -0.98, "C16": -0.03, "C18": -0.06, "C20": -0.0, "C23": 0.04, "C26": -0.1, "C28": -0.09, "C30": 0.04, "C33": 0.04}, "work_function_eV": {"the_layer_alone": 6.86, "with_it": 5.52}, "wavenumbers_cm-1": "80i 56 65 71 73 90 96 101 123 131 143 153 172 176 181 198 209 241 249 267 278 283 306 312 333 384 404 431 466 494 526 556 580 585 635 637 673 722 790 800 814 850 862 864 890 932 947 953 961 963 978 981 992 999 1023 1031 1098 1133 1134 1149 1153 1160 1197 1227 1233 1241 1266 1285 1304 1316 1336 1339 1341 1345 1362 1370 1377 1389 1392 1406 1412 1417 1420 1443 1488 1626 2542 2794 2886 2904 2904 2940 2946 2955 2961 2993 3003 3016 3038 3045 3046 3060 3070 3079 3106", "to_the_nearest_spectators_Å": ["H9–O(l) 2.16", "H32–O(l) 2.31", "H27–C(l) 2.35"]}}, "notes": ["The clean face's top is no saddle.", "The two faces' tops are bound in unlike ways, so their difference includes a change of path.", "In RPBE the reactant lies above the free molecule at this structure, so barriers and rates from that state mean little there."], "run_times": ["a search for a fragment's layers with the learned potential PET-MAD (162 atoms): 3,281 s on 16 vCPUs (AMD EPYC).", "anneals by molecular dynamics, and relaxations with a learned potential, and not DFT (118 atoms): 119 s on one shared H100.", "relaxations with a learned potential, and not DFT (118 atoms): 2 s on one shared H100.", "rev-vdW-DF2 relaxation of a slab in our DFT code, 4 runs (118 atoms): 148 to 1,410 s each on 16 vCPUs (AMD EPYC, Intel Xeon).", "rev-vdW-DF2 single point on a slab in our DFT code, with a search for lower electronic states, 3 runs (118 to 153 atoms): 72 to 1,805 s each on 16 vCPUs (AMD EPYC, Intel Xeon).", "a search for a fragment's poses with the learned potential PET-MAD (135 atoms): 2,110 s on 16 vCPUs (AMD EPYC).", "a search for a step's saddles with the learned potential PET-MAD, 2 runs (135 to 153 atoms): 5,365 to 7,950 s each on 16 vCPUs (AMD EPYC, Intel Xeon).", "a search for a fragment's poses among spectators with the learned potential PET-MAD (153 atoms): 4,240 s on 16 vCPUs (Intel Xeon).", "rev-vdW-DF2 search for a saddle and its ends in our DFT code, with the learned potential PET-MAD choosing the steps (153 atoms): 25,312 s on 16 vCPUs (Intel Xeon).", "r²SCAN+rVV10 single point on a slab in our DFT code, with a search for lower electronic states, 2 runs (118 to 153 atoms): 504 to 689 s each on 16 vCPUs (AMD EPYC, Intel Xeon).", "optB88-vdW single point on a slab in our DFT code, with a search for lower electronic states, 2 runs (118 to 153 atoms): 162 to 440 s each on 16 vCPUs (AMD EPYC, Intel Xeon).", "RPBE single point on a slab in our DFT code, with a search for lower electronic states, 2 runs (118 to 153 atoms): 99 to 151 s each on 16 vCPUs (AMD EPYC, Intel Xeon).", "rev-vdW-DF2 relaxation of a held top in our DFT code, with the learned potential PET-MAD choosing the steps (153 atoms): 538 s on 16 vCPUs (Intel Xeon).", "rev-vdW-DF2 force constants of an adsorbate by finite differences in our DFT code, 6 runs (153 atoms): 1,392 to 5,656 s each on 16 vCPUs (AMD EPYC, Intel Xeon)."]}